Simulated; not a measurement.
{"property": "capture of carriers at a defect's level", "host": "wurtzite GaN", "formula": "GaN", "space_group": "P6_3mc", "defect": "Ta on a site of Ga", "symbol": "Ta_Ga", "level": "(+2/+1)", "series": ["Capture at the levels of Ta_Ga in wurtzite GaN", "Capture at the (+2/+1) level of Ta_Ga in wurtzite GaN, alone and with a neighbouring defect", "Capture at the (+2/+1) level of defects on a site of Ga in wurtzite GaN", "Capture at the (+2/+1) level of Ta on a cation's site, in several hosts"], "method": "Every value is calculated by DFT, and not measured, in our plane-wave PAW DFT code. Each is under its method's name: the screened hybrid HSE06; DD-r²SCAN, which is r²SCAN with a share of 1/ε∞ = 0.184 of unscreened exact exchange; the middle-range hybrid HISS; or plain r²SCAN, whose gap is too narrow. The cell has 156 sites, on r²SCAN's lattice, with one mean-value k-point and smooth cutoffs centred on 480 eV (HSE06 and HISS) and 510 eV (DD-r²SCAN and r²SCAN). Each charge's start came from a search of many sites, shapes and spins in r²SCAN and HSE06. HSE06 relaxed those starts. To find two states that a downhill path joins, one charge's structure is then given the other charge and relaxed. Each method relaxed both states at those spins, and followed each along the line through the minima, with closed shells kept unpolarised. Lower electronic states were searched for at both minima's structures, and not at the other points. The points take a looser SCF tolerance than the default, which moved a test's energy by under 0.2 meV. Where the carrier leaves its orbital on the defect, the difference of the two curves is extended as a straight line. Levels have Kumagai and Oba's correction (Phys. Rev. B 89, 195205), and count from that method's own band edges. The ions beyond the cell are added, as a second vibration that a point charge displaces, to the relaxation energies, Huang–Rhys factors, light, barriers and cross-sections. Cross-sections follow Alkauskas, Yan and Van de Walle (Phys. Rev. B 90, 075202), on each method's anharmonic curves. All take HSE06's electron–phonon coupling with the bands within 26 meV of the edge, uncorrected for the cell's charge, and a point charge's Sommerfeld factor at HSE06's harmonic mean mass. That analysis is by our own code. There is no spin–orbit coupling, dispersion term, vibrational entropy or narrowing of the gap by vibrations.", "lab_check": {"result": "This kind missed most of the marks that were set before it was compared with measurements. Only its levels passed. The figures are HSE06's, mostly for Si, Ge and GaN, and no gate oxide or silicon nitride was checked.", "levels": "Passed in HSE06 and DD-r²SCAN, and missed in the other two. 55 of 57 were found, and missed by 0.13 eV on average (10% of the gap), and by up to 0.67. DD-r²SCAN's missed by 0.13, HISS's by 0.18 and r²SCAN's by 0.28. Differences within a host missed by 0.14 eV, which is 90% of their mean size, though those over 0.2 eV had the right sign in 93% of pairs. The only three in oxides (Ga₂O₃ and ZnO) were all about 0.4 eV too shallow (34 to 71% of their depth). HSE06's gaps of GaN and AlN are 8% too narrow, and the other hybrids' 5 to 16% too wide. Oxides' gaps may be further off.", "relaxation_energies": "Missed. 20 were too large by 0.17 eV on average (53% of the measured mean), as an offset and not a factor, and the other hybrids' were larger still. In GaN about 0.07 eV of that comes from how the measured ones are defined. Changes within a host were good to 28%, and those over 0.1 eV had the right sign in 96% of pairs. Ten phonon energies were 37% too low, largely as they leave out the ions beyond the cell.", "light": "Missed. All 16 energies were too low, by 0.45 eV on average (17%; DD-r²SCAN's missed by 12% and HISS's by 11%) and by up to 1.3 in ZnO, though changes over 0.2 eV within a host all had the right sign. Ten widths in GaN were within 11% on average, but their order was unreliable.", "cross_sections": "Missed badly. 30 of 44 got a value. The 16 that release under three times their relaxation energy were off by a median factor of 10, and by up to 10⁵. The other 14 were off by a median factor of about 6,000, and by up to 10¹⁰ or more, nearly all too low, as were all 7 at attractive centres.", "barriers": "Missed. The cross-sections' own had a value for only 11, which missed by 0.02 eV on average, or as much as their size. Of the 16 classical barriers on the curves, 8 were under 0.1 eV, and the rest were 0.12 to 2.3 eV. So a high barrier or a small cross-section here doesn't show that the real capture is slow."}, "known_error": "A random sample, of 69 levels of 25 defects, was repeated in HSE06 in a cell about twice as large, at one k-point. In gaps over 2 eV the levels moved by 0.3% of the gap on average, the relaxation energies by 1.5% of their mean and the barriers by 5% of theirs. In narrower gaps those were 1.3%, 7% and 27%, the last mostly in a few cases. Cross-sections typically moved under twofold, but at worst by over 10⁵ (in Ge). By the later, fuller set of those repeats, about one in nine distances between the minima, and one in seven Huang–Rhys factors, moved by 10% or more. Searching 26 crossings in all coordinates changed their barriers by about 20% of their mean, and lowered 5 by over 0.1 eV. In a small cell, VASP's HSE06 repeated 172 sums of the two relaxation energies to 0.3% of their mean in the wider gaps, and to 0.5% in the narrower. In one more it ended in another electronic state, and was 55% higher. A barrier that rests on an extended curve is rough. Searching 47 defects again, with three times the random moves, found a state that was over 0.1 eV lower at 5 of their 154 stable charges (3%), all in oxides.", "definitions": "Q is the mass-weighted distance along the straight line from the higher charge's minimum (x = 0) to the lower's (x = 1). A charge's relaxation energy is its energy at the other's structure above its own minimum. Its phonon energy is from the cell's curvature along Q about that minimum, and its Huang–Rhys factor counts the phonons in its relaxation. A barrier on the curves is the least classical energy at which the two states meet, with the carrier at its band's edge. Tunnelling or a crossing off the line can make a real activation energy far lower, and a repulsive centre's field adds to it. Marcus's is (released − λ)²/4λ, for the mean relaxation energy λ, where the two are within twofold. A capture is inverted if it releases more than the final charge's relaxation energy. Light's energies are vertical ones, between the level and that band's edge. They're given where they lie in the gap and both charges keep the carrier on the defect, and don't show that it glows. A width is at half height, for a Gaussian. It takes one vibration along the line for all those in the cell, and so is narrower than they would give wherever soft and stiff ones both take part. A cross-section is for direct capture by many phonons alone, into one final structure, and is the coefficient over √(3kT/m), with the density-of-states mass. It leaves out capture through excited or hydrogen-like states, other vibrations, Auger capture and light, so a real one can be far larger. The carrier is taken to be in its band, though many oxides trap holes by themselves. A host's atom between the sites, with an empty site beside it, has sometimes just swung aside by about 1 Å, with its bonds whole. A small v is a vacancy.", "notes_with_values_in_HSE06_unless_they_name_another_method": ["Some of these results are doubtful; see the notes after them."], "band_gap_eV": {"HSE06": 3.21, "DD-r²SCAN": 3.69, "HISS": 4.06, "r²SCAN": 2.36}, "level_above_valence_band_eV": {"HSE06": 2.96, "DD-r²SCAN": 3.16, "HISS": 3.25, "r²SCAN": 2.46}, "distance_between_the_minima_u½Å": {"HSE06": 1.8, "DD-r²SCAN": 1.71, "HISS": 1.74, "r²SCAN": 1.65}, "longest_move_of_an_atom_Å": {"HSE06": 0.1, "DD-r²SCAN": 0.1, "HISS": 0.1, "r²SCAN": 0.09}, "part_of_each_relaxation_energy_from_ions_beyond_the_cell_eV": 0.14, "states": [{"charge": 2, "net_spin_μB": 0, "structure_in_HSE06": "One Ta lies on a 4-fold site of Ga, with 4 N at 1.94 Å.", "relaxation_energy_eV": {"HSE06": 0.68, "DD-r²SCAN": 0.7, "HISS": 0.76, "r²SCAN": 0.61}, "phonon_energy_meV": {"HSE06": 38, "DD-r²SCAN": 41, "HISS": 43, "r²SCAN": 39}, "Huang_Rhys_factor": {"HSE06": 16.0, "DD-r²SCAN": 15.0, "HISS": 16.0, "r²SCAN": 14.0}}, {"charge": 1, "net_spin_μB": 1, "structure_in_HSE06": "One Ta lies on a 4-fold site of Ga, with 4 N at 1.98 to 2.05 Å.", "relaxation_is_a_rough_one_from_an_extended_curve_in": "HSE06 and r²SCAN", "relaxation_energy_eV": {"HSE06": 0.61, "DD-r²SCAN": 0.64, "HISS": 0.7, "r²SCAN": 0.54}, "phonon_energy_meV": {"HSE06": 35, "DD-r²SCAN": 38, "HISS": 39, "r²SCAN": 34}, "Huang_Rhys_factor": {"HSE06": 15.0, "DD-r²SCAN": 15.0, "HISS": 16.0, "r²SCAN": 13.0}}], "electron_capture": {"reaction": "Ta_Ga(+2) + e⁻ → Ta_Ga(+1)", "centre": "attractive", "energy_released_eV": {"HSE06": 0.25, "DD-r²SCAN": 0.53, "HISS": 0.81, "r²SCAN": -0.1}, "barrier_rests_on_an_extended_curve_in": "HISS and r²SCAN", "barrier_on_the_curves_eV": {"HSE06": 0.06, "DD-r²SCAN": 0.01, "HISS": 0.0}, "Marcus's_barrier_eV": {"HSE06": 0.06, "DD-r²SCAN": 0.01, "HISS": 0.0, "r²SCAN": 0.2}, "emitted_light_eV": {"HISS": 0.1}, "absorbed_light_that_frees_the_carrier_eV": {"HSE06": 0.93, "DD-r²SCAN": 1.24, "HISS": 1.57, "r²SCAN": 0.51}, "doubts_on_the_cross_section": "An attractive centre often captures much faster through its hydrogen-like states.", "direct_multiphonon_cross_section_at_300_K_cm²": {"HSE06": 2.5e-15, "DD-r²SCAN": 1.9e-14, "HISS": 2.2e-14, "r²SCAN": 5.2e-18}, "its_range_among_the_hybrids_in_decades": 0.9, "in_HSE06": {"coupling_eV_per_u½Å": 0.02, "coupling_taken_at": "Ta_Ga(+1)", "Sommerfeld_factor_at_300_K": 15.0, "coefficient_at_300_K_cm³_per_s": 6.4e-08, "cross_section_cm²": {"150 K": 3e-15, "450 K": 2.2e-15}, "its_activation_energy_near_300_K_eV": -0.01}}, "hole_capture": {"reaction": "Ta_Ga(+1) + h⁺ → Ta_Ga(+2)", "centre": "repulsive", "energy_released_eV": {"HSE06": 2.96, "DD-r²SCAN": 3.16, "HISS": 3.25, "r²SCAN": 2.46}, "Marcus's_barrier_eV": {"HSE06": 2.06, "DD-r²SCAN": 2.29, "HISS": 2.17, "r²SCAN": 1.54}, "emitted_light_eV": {"HSE06": 2.28, "DD-r²SCAN": 2.45, "HISS": 2.49, "r²SCAN": 1.85}, "its_width_at_0_K_eV": {"HSE06": 0.43, "DD-r²SCAN": 0.44, "HISS": 0.46, "r²SCAN": 0.42}, "absorbed_light_that_frees_the_carrier_eV": {"HISS": 3.95}, "doubts_on_the_cross_section": "In HSE06 the capture releases over three times its relaxation energy, where one vibration gives far too little, and other routes usually take over.", "direct_multiphonon_cross_section_at_300_K_cm²": {"HSE06": "under 1e-24", "DD-r²SCAN": "under 1e-24", "HISS": "under 1e-24", "r²SCAN": "under 1e-24"}, "in_HSE06": {"coupling_eV_per_u½Å": 0.0051, "coupling_taken_at": "Ta_Ga(+1)", "Sommerfeld_factor_at_300_K": 0.0056}}, "agreement_between_methods": {"the_level_lies": {"in the gap's upper half": "HSE06, DD-r²SCAN and HISS", "outside the gap": "r²SCAN"}, "the_lower_barrier_on_the_curves_is": {"the electron's": "HSE06, DD-r²SCAN, HISS and r²SCAN"}, "the_electron's_capture_is": {"not inverted": "HSE06, DD-r²SCAN and r²SCAN", "inverted": "HISS"}, "the_hole's_capture_is": {"inverted": "HSE06, DD-r²SCAN, HISS and r²SCAN"}, "range_of_λ_among_the_hybrids_as_percent_of_its_mean": 12}, "atoms_in_HSE06": {"orbital_that_takes_the_carrier": "By Löwdin's projections at x = 0.5 and one k-point, which can make like atoms differ, it has 68% on Ta1 (mostly d), and 2% on the half of the atoms that is furthest from the defect.", "bonds_and_near_distances_that_change_most_Å_from_+2_to_+1": ["N2–Ta1 1.942 → 2.047", "N3–Ta1 1.942 → 2.024", "Ga1–N3 2.030 → 1.966", "N4–Ga3 2.016 → 1.958", "Ga2–N1 2.016 → 1.960", "Ga4–N2 2.029 → 1.975"], "columns": "atom | place at x = 0, in Å from the defect's middle | move to x = 1, in Å | moments at x = 0 and 1, in μB | Bader charges likewise", "nearest_atoms": ["Ta1 | 0.00 0.00 0.00 | 0.01 -0.06 -0.08 | 0.00 0.68 | 2.59 2.25", "N1 | 1.60 -0.92 -0.60 | 0.10 -0.02 0.00 | 0.00 0.02 | -1.67 -1.70", "N2 | 0.00 0.00 1.94 | 0.00 -0.02 0.03 | 0.00 0.04 | -1.67 -1.69", "N3 | 0.00 1.85 -0.60 | -0.01 0.04 -0.04 | 0.00 0.03 | -1.67 -1.69", "N4 | -1.60 -0.92 -0.60 | -0.09 -0.01 -0.01 | 0.00 0.02 | -1.67 -1.70", "Ga1 | 0.00 1.87 -2.63 | 0.00 0.02 0.03 | 0.00 0.02 | 1.70 1.69", "Ga2 | 3.26 0.02 0.05 | 0.01 0.00 0.01 | 0.00 0.01 | 1.69 1.68", "Ga3 | -3.26 0.02 0.05 | -0.01 0.00 0.01 | 0.00 0.01 | 1.69 1.68", "Ga4 | -1.65 -0.95 2.65 | 0.04 0.01 -0.01 | 0.00 0.01 | 1.69 1.69"]}, "curves_in_HSE06": {"columns": "x | Q in u½Å | the cell's energy in eV above its own minimum, of Ta_Ga(+2) | of Ta_Ga(+1). Brackets mark a point that the curve leaves out, as one charge's electrons are changing their state there or before it, and a dash one that wasn't obtained.", "points": ["-2.03 | -3.66 | 2.614 | (2.986)", "-1.51 | -2.73 | 1.412 | (1.792)", "-1.01 | -1.82 | 0.611 | (0.996)", "-0.50 | -0.91 | 0.147 | (0.534)", "0.00 | 0.00 | 0.000 | (0.381)", "0.25 | 0.45 | 0.035 | 0.266", "0.50 | 0.90 | 0.138 | 0.120", "0.75 | 1.35 | 0.307 | 0.030", "1.00 | 1.80 | 0.538 | 0.000", "1.54 | 2.78 | 1.241 | 0.140", "2.12 | 3.82 | 2.278 | 0.598", "2.71 | 4.89 | 3.630 | 1.397", "3.34 | 6.03 | 5.354 | 2.596"]}, "host_crystal": {"primitive_cell_Å": ["3.1839 0.0000 0.0000", "-1.5920 2.7574 0.0000", "0.0000 0.0000 5.1846"], "supercell_matrix": [[3, -1, 1], [-2, -3, 2], [1, -2, -2]], "nearest_image_Å": 12.6, "means_over_directions_in_r²SCAN": {"optical_permittivity": 5.43, "static_permittivity": 9.95, "mean_longitudinal_optical_phonon_meV": 91}, "masses_of_one_band_and_valley_in_HSE06": {"electron": {"density_of_states": 0.2, "harmonic_mean": 0.2}, "hole": {"density_of_states": 1.4, "harmonic_mean": 0.51}}}, "notes_on_the_results": {"notes_with_values_in_HSE06_unless_they_name_another_method": ["In r²SCAN the level lies outside the gap, so one of the two charges would give up its carrier to a band."]}, "run_times": ["HSE06 relaxation and search for lower electronic states in our DFT code, 3 runs (156 atoms): 18 to 36 s each on one H200.", "HSE06 in our DFT code: both charges' relaxations, the points of both curves, and the searches for lower electronic states (156 atoms): 187 s on one H200.", "HSE06 relaxation of the perfect supercell, and band edges in the primitive cell, in our DFT code (156 atoms): 19 s on one H200.", "HSE06 electron–phonon couplings with the band edges in our DFT code (156 atoms): 101 s on one H200.", "DD-r²SCAN in our DFT code: both charges' relaxations, the points of both curves, and the searches for lower electronic states (156 atoms): 231 s on one H200.", "DD-r²SCAN relaxation of the perfect supercell, and band edges in the primitive cell, in our DFT code (156 atoms): 17 s on one H200.", "HISS in our DFT code: both charges' relaxations, the points of both curves, and the searches for lower electronic states (156 atoms): 282 s on one H200.", "HISS relaxation of the perfect supercell, and band edges in the primitive cell, in our DFT code (156 atoms): 28 s on one H200.", "r²SCAN in our DFT code: both charges' relaxations, the points of both curves, and the searches for lower electronic states (156 atoms): 583 s on 32 vCPUs (AMD EPYC).", "r²SCAN relaxation of the perfect supercell, and band edges in the primitive cell, in our DFT code (156 atoms): 12 s on one H200."]}